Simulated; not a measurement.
{"formula": "Y4ZnGa3", "space_group": "Imm2", "property": "relaxed structure and formation energy", "method": {"name": "r²SCAN", "program": "dft", "known_error": "On alloys and other crystals with few anions or none in our tests, it missed measured formation enthalpies by 0.05 eV per atom and volumes by 1.5% on average. Its competing phases and elements may have used any of our builds. Put on one zero, their energies agreed within 0.13 meV per atom in nine of ten, but about one magnetic run in fifty ended in another state."}, "notes": ["A learned potential took the relaxation's first steps, and DFT finished it. No distortion of lower symmetry was looked for, except any that an order of spins or orbitals brings, so the crystal may be unstable against one.", "The hull is built from a list of measured and predicted phases of these elements, in the same method. Most of those were relaxed by a learned potential and then loosely by DFT, which in a few left the potential's cell as it was.", "In our tests the cohesive energies of 22 transition metals missed by 0.4 eV per atom on average, and a compound carries its elements' errors in proportion.", "The states at the Fermi level are averaged over about 0.1 eV.", "A label such as Y1 counts that element's sites, in the structure's order.", "The formation energy is relative to hcp Y (ferromagnetic in r²SCAN, unlike the real metal; the moments lower that metal by about 40 meV per Y atom), hcp Zn and α-Ga.", "Our list of phases has no other structure of this formula, so none was compared.", "The relaxed crystal is itself among the listed phases, one from the Materials Project."], "caution": "Some of these results are doubtful; see the notes after them.", "values": {"formation_energy_eV_per_atom": -0.657, "energy_above_hull_meV_per_atom": 14, "cohesive_energy_eV_per_atom": 3.97, "band_gap_eV": 0.0, "states_at_fermi_level_per_eV_per_atom": 0.58, "unenhanced_sommerfeld_coefficient_mJ_per_K2_per_mol_of_atoms": 1.36, "density_g_per_cm3": 5.49, "volume_Å3_per_atom": 23.82, "magnetic_order": "ferromagnetic", "kind_of_order_is_decided_in_this_method": true, "net_moment_μB_per_formula_unit": 0.97, "dimensions_of_bonding": 3, "is_polar": true, "nearest_neighbours_Å": {"Ga–Ga": 2.58, "Zn–Ga": 2.69, "Y–Ga": 3.04, "Y–Zn": 3.06}, "neighbours": {"Y1": "4 Zn at 3.06 Å, 3 Ga (1 at 3.10 and 2 at 3.14 Å) and 6 Y (4 at 3.78 and 2 at 3.82 Å)", "Y2": "6 Ga (4 at 3.04 and 2 at 3.18 Å), 1 Zn at 3.16 Å and 6 Y (2 at 3.65 and 4 at 3.78 Å)", "Y3": "5 Ga (4 at 3.05 and 1 at 3.10 Å), 2 Zn at 3.10 Å and 6 Y (4 at 3.80 and 2 at 3.82 Å)", "Y4": "7 Ga (4 at 3.04, 1 at 3.14 and 2 at 3.16 Å) and 6 Y (2 at 3.65 and 4 at 3.80 Å)", "Zn": "2 Ga at 2.69 Å (107° apart) and 7 Y (4 at 3.06, 2 at 3.10 and 1 at 3.16 Å)", "Ga1 and Ga2": "2 Ga at 2.58 Å (103° apart) and 7 Y at 3.04 to 3.18 Å", "Ga3": "2 Zn at 2.69 Å (107° apart) and 7 Y (4 at 3.05 and 3 at 3.14 Å)"}, "lowest_mixture_of_other_formulas": [{"formula": "YGa", "space_group": "Cmcm", "share_of_atoms": 0.5, "formation_energy_eV_per_atom": -0.764, "structure_is_from": "the Materials Project"}, {"formula": "Y3Ga2", "space_group": "I4/mcm", "share_of_atoms": 0.312, "formation_energy_eV_per_atom": -0.653, "structure_is_from": "the Materials Project"}, {"formula": "YZn2", "space_group": "Imma", "share_of_atoms": 0.188, "formation_energy_eV_per_atom": -0.453, "structure_is_by_analogy": true}], "energy_above_that_mixture_meV_per_atom": 14}, "structure": {"cell": {"a": 4.039, "b": 4.308, "c": 21.902}, "sites": [["Y", "2a", 0, 0, 0], ["Y", "2a", 0, 0, 0.392], ["Y", "2b", 0, 0.5, 0.1441], ["Y", "2b", 0, 0.5, 0.7531], ["Zn", "2a", 0, 0, 0.5365], ["Ga", "2a", 0, 0, 0.8585], ["Ga", "2b", 0, 0.5, 0.2855], ["Ga", "2b", 0, 0.5, 0.6099]], "relaxed_in": "r²SCAN", "before_relaxation": {"source": "a calculated one from the Materials Project", "space_group": "Imm2", "cell": {"a": 4.101, "b": 4.295, "c": 21.944}, "sites": [["Y", "2a", 0, 0, 0], ["Y", "2a", 0, 0, 0.3922], ["Y", "2b", 0, 0.5, 0.1431], ["Y", "2b", 0, 0.5, 0.7516], ["Zn", "2a", 0, 0, 0.5348], ["Ga", "2a", 0, 0, 0.8588], ["Ga", "2b", 0, 0.5, 0.2847], ["Ga", "2b", 0, 0.5, 0.6103]]}}, "notes_on_the_results": {"notes": ["DFT often gives a metal weak moments that the real one lacks, so this one's may not be real."]}, "run_times": {"relaxation_and_ground_state": ["r²SCAN single point, 9 runs (8 atoms): from 18 s (160 k-points, light settings) to 37 s (160 k-points, spin-polarised, light settings) on 4 vCPUs (AMD EPYC), summing to 4.0 min.", "r²SCAN single point, 3 runs (spin-polarised): from 39 s (8 atoms, 480 k-points) to 55 s (16 atoms, 100 k-points, light settings) on 16 vCPUs (AMD EPYC), summing to 2.4 min.", "r²SCAN relaxation, 3 runs (8 atoms): from 13 s (200 k-points, 5 steps) to 26 s (200 k-points, spin-polarised, 5 steps) on 16 vCPUs (AMD EPYC), summing to 60 s.", "r²SCAN single point with band energies (8 atoms, 480 k-points, bands at 186 k-points, spin-polarised): 39 s on 16 vCPUs (AMD EPYC).", "Together these used 80 vCPU-minutes."]}}